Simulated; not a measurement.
{"formula": "Y2Co2Zn3", "space_group": "C2/m", "property": "magnetocrystalline anisotropy and orbital moments", "method": {"name": "r²SCAN with spin–orbit coupling, in the projected form, by second variation, summed by tetrahedra", "program": "dft", "known_error": "On 20 ferromagnetic metals in our tests, given their measured structures and orders, it had the measured easy direction for 16 and the anisotropy constant within a factor of two for 10, but another order can reverse its sign. r²SCAN has no unique form for spins that can tilt. On 60 random magnets with small cells, in the DFT code but with smearing, older PAW data and coarser k-meshes, the spin–orbit part in its multicollinear form, which we trust less, differed from the projected form's by a median of 21%, and had the other sign for 6. In the projected form, second variation came within 10% of self-consistent runs for 56 of the 58 of those that had both."}, "notes": ["The anisotropy is for 0 K, and includes the dipolar energy. We haven't tested the orbital moments against measurements.", "The remaining notes are on the crystal's structure and ground state.", "r²SCAN puts the magnetic metals Cr, Fe and Co too low in energy beside many of their compounds, so one that has been made can seem unstable, most of all where that element is among its competing phases.", "r²SCAN can give a metal moments that are too large, or that the real one lacks, and can choose the wrong order."], "structure": {"cell": {"a": 9.697, "b": 4.326, "c": 6.117, "beta": 107.71}, "sites": [["Y", "4i", 0.3814, 0, 0.6531], ["Co", "4i", 0.0861, 0, 0.6724], ["Zn", "2a", 0, 0, 0], ["Zn", "4i", 0.286, 0, 0.1179]], "relaxed_in": "r²SCAN", "starting_structure": "a calculated one from the Alexandria database"}, "values": {"anisotropy_constant_MJ_per_m3": 0.068, "anisotropy_energy_meV_per_magnetic_atom": 0.026, "easy_axis": "[1 0 −0.89]", "hard_axis": "[0.47 0 1]", "direction_is_clear_of_the_k_point_error": true, "orbital_moments_μB": {"spins along [1 0 −0.89]": {"Y": -0.008, "Co": 0.073}, "spins along b": {"Y": -0.006, "Co": 0.071}}}, "ground_state": {"method": "r²SCAN", "program": "dft", "energy_above_hull_meV_per_atom": 122, "magnetic_order": "antiferromagnetic"}, "notes_on_the_results": {"notes": ["In the calculated order, spins are parallel out to 4.33 Å, and opposed in all of the Co–Co pairs at 4.79 Å and in all at 4.81 Å. The real crystal's pattern can be another.", "Spin–orbit coupling is added to the collinear state by second variation. In r²SCAN the spin moments within atomic spheres are Y ±0.15, Co ±1.41 μB.", "The easiest direction is [1 0 −0.89]. Spins along b cost 0.0260 meV per magnetic atom more, and along [0.47 0 1], the hardest, 0.1159. The barrier between the first two is K = 0.068 MJ/m³, to within about 0.007 from the k-points and how they are summed.", "In meV per magnetic atom, the energy along b less that along [1 0 −0.89] is made of +0.0288 from spin–orbit coupling in second variation with smearing, −0.0007 from removing the smearing and −0.0021 from the dipolar fields between the atoms (without a sample's shape). Half the change in each element's spin–orbit energy is Y −0.0065, Co +0.0463, Zn −0.0115. That splits what two elements cause together equally between them, and would add up to the first part if second order were exact.", "Orbital moments are means over a site's atoms, projected on orthogonalised (Löwdin) atomic orbitals, in second variation, and positive where parallel to the atom's spin.", "The dipolar part is summed over the spin density of the run without spin–orbit coupling. It leaves out each atom's field on itself, taking an atom to be all the points that lie nearest to it. With touching spheres as the atoms, it would be −0.0031 meV per magnetic atom, in place of −0.0021.", "In its projected form, r²SCAN sees the spin density only along the direction that is being tested, so a tilt of the spins away from that direction has no exchange field.", "The finest k-mesh has 1,152 points. The directions' energies are summed on it by tetrahedra, which have no smearing but converge more slowly with the k-mesh. The density, the spin and orbital moments and the elements' shares have a Gaussian smearing of 0.1 eV. The PAW data and the cutoff, of 561 eV, are the defaults of the DFT code."]}, "run_times": {"this_property": ["r²SCAN single point (14 atoms, 144 k-points, spin-polarised): 57 s on 8 vCPUs (Intel Xeon).", "NumPy and SciPy, dipolar sum over the spin density: 10 s on 8 vCPUs (Intel Xeon).", "r²SCAN single point with force-theorem magnetic anisotropy, continued from the converged state (14 atoms, 144 k-points, 1,152-point k-mesh for the non-self-consistent bands, spin-polarised): 11 min on 8 vCPUs (Intel Xeon).", "Together these used 96 vCPU-minutes."]}}